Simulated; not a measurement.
{"material": "amorphous SiO₂/largely crystalline HfO₂ with an oxide layer of 50% Ga and 50% Sn", "family": "dipole layers between amorphous silica and largely crystalline hafnia", "design": {"dopant": "Sn", "codopant": "Ga", "share": 50}, "added_cations_1e14_per_cm2": {"Ga": 3.63, "Sn": 3.63}, "method": "Learned potentials made this structure. NEP89 quenched the two films, and PET-MAD relaxed them, and then, with every mass set to 25 u, melted the middle of the stack at 5000 K, held it at 3200 K for 4.5 ps, cooled it to 1400 K in 9 ps and then to 100 K, and relaxed it. r²SCAN at 500 eV (PAW, Γ point, dipole correction) then relaxed it for up to 12 steps, towards 0.12 eV/Å. Atoms tagged 0 stayed where the potentials put them, and those tagged 2 moved as one body. The undoped stacks' and crystalline oxides' values were calculated beforehand in the DFT code, with the same PAW files. A threshold shift is the vacuum step of a blank, which is the same stack with a layer of HfO₂, less this stack's.", "check_against_measurements": "This method missed its check: for six elements, differences between mean shifts were 0.32 V off, where 0.25 was allowed and predicting no change gives 0.44. That supports a large change's direction, and not its size. The other quantities are unchecked. No measured shift was compared for Ga. No measured shift was compared for Sn.", "limits": "There is no silicon channel, gate metal or fixed charge, and the layer was put at the interface by hand. The potentials have no explicit long-range electrostatics. PET-MAD's energies favour large dipoles more than r²SCAN's do, so it probably exaggerates differences between layers. The slab's free faces can set its gap. The melt's height is fixed by an assumed volume for each oxide, which the added thickness mostly repeats.", "note": "This is one small glass. Its step scatters from glass to glass by 0.6 to 1.2 V, depending on the layer, so only the mean of many is a prediction. A state's shares are as the DFT code divides it among the atoms, and another division would give other shares.", "zero_of_the_shifts": "The blank only adds HfO₂ to HfO₂, which should shift nothing, yet its vacuum step lies 0.26 ± 0.05 V from that of the stack with no layer, for an unknown cause. So the zero of these shifts is unsure by about that much, and those from the blank were mostly more negative than the measured ones.", "threshold_shift_of_all_cells_V": {"mean": 0.035, "standard_error": 0.071, "cells": 122, "mean_from_the_stack_with_no_layer": 0.296}, "r2SCAN": {"vacuum_step_hafnia_less_silica_eV": 0.246, "slab_gap_eV": 2.588, "highest_filled_state_shares": {"Si": 0.0, "O": 0.96, "Hf": 0.01, "Ga": 0.02, "Sn": 0.01}, "lowest_empty_state_shares": {"Si": 0.47, "O": 0.51, "Hf": 0.0, "Ga": 0.0, "Sn": 0.01}, "threshold_shift_V": -1.208, "largest_force_left_eV_per_angstrom": 0.082, "dopants": {"Ga": {"effective_coordination_number": 4.53, "oxygen_bond_angstrom": 1.905, "share_of_its_oxygens_on_Si": 0.07, "share_of_its_oxygens_on_Hf": 0.87}, "Sn": {"effective_coordination_number": 5.5, "oxygen_bond_angstrom": 2.046, "share_of_its_oxygens_on_Si": 0.26, "share_of_its_oxygens_on_Hf": 0.79}}, "Si_O_Si_bridges": 42, "oxygens_on_one_Si": 11, "O_O_bonds": 0}, "structure_from_the_learned_potentials": {"cell_angstrom": [10.5, 10.5, 29.0], "elements": "Si O Si O O Si Si O Si O O O O Si O Si O O O O Si O Si O O Si Si Si O O O O Si O O Si O O O Si O O O Si O Si O O O O O O O Si Si O O O O O O O Si Si Si O Si O O Si O O Hf Hf Hf Hf Hf O O O Hf Hf O Hf Hf O O O O O O Hf O O O O O O Hf Hf O Hf O O O O O O Hf O O O Hf O Hf O Hf Hf O O O O O Hf O Hf O O O O O Hf Hf O Hf Hf O O O O O O O O Ga O Ga O Ga O O O O Ga O Sn O Sn O O O O Sn Sn O O", "tags": "1111001010010000000001011110000101010010101000101011001100011111111100112221222221112211211212121111121211121212221211212212121212211221211121221111111111111111111111", "positions_angstrom": [[7.278, 4.812, 9.159], [4.139, 9.864, 11.422], [9.888, 7.509, 14.936], [9.066, 8.172, 16.2], [0.617, 8.298, 5.822], [5.634, 7.336, 8.502], [4.434, 0.958, 11.366], [6.863, 6.361, 8.952], [9.035, 8.439, 11.907], [8.092, 10.269, 7.898], [0.619, 5.64, 5.958], [4.757, 7.687, 9.805], [3.835, 1.949, 5.332], [0.667, 4.243, 6.788], [4.625, 6.351, 7.676], [8.202, 0.136, 6.304], [4.425, 3.103, 7.573], [7.179, 9.641, 5.492], [0.771, 4.534, 8.386], [8.822, 2.155, 8.532], [4.677, 1.736, 8.411], [6.203, 4.085, 10.151], [8.435, 2.931, 7.165], [1.959, 9.607, 10.242], [5.988, 1.875, 15.032], [2.334, 1.879, 13.562], [2.727, 9.148, 11.679], [1.352, 7.004, 6.418], [7.817, 1.752, 6.181], [5.42, 7.312, 5.33], [9.778, 3.491, 6.465], [9.939, 9.099, 10.498], [3.579, 0.453, 5.974], [8.15, 0.728, 10.466], [2.006, 3.444, 6.355], [3.794, 6.65, 10.632], [9.753, 10.49, 5.823], [1.272, 7.04, 8.051], [4.632, 5.678, 11.551], [5.799, 8.831, 5.896], [2.841, 7.55, 11.562], [2.869, 7.014, 5.869], [2.007, 9.518, 13.046], [7.788, 0.97, 8.946], [6.238, 1.427, 8.735], [0.658, 9.84, 6.32], [8.735, 4.807, 9.848], [2.009, 0.063, 5.765], [0.395, 6.149, 10.418], [0.725, 9.852, 7.928], [7.782, 9.41, 12.124], [8.365, 1.28, 13.08], [3.978, 0.544, 7.552], [3.627, 3.347, 6.177], [9.458, 5.642, 11.031], [9.658, 8.12, 13.392], [5.976, 8.555, 7.489], [4.214, 4.76, 5.578], [7.401, 4.099, 7.688], [9.707, 4.845, 12.397], [8.673, 7.056, 11.225], [4.086, 1.655, 9.927], [5.804, 4.582, 11.68], [1.335, 5.822, 9.175], [7.524, 0.526, 11.952], [0.75, 1.879, 13.334], [0.611, 9.412, 9.484], [7.102, 5.319, 12.275], [4.566, 9.791, 5.414], [4.319, 6.324, 6.074], [5.982, 0.996, 11.834], [2.853, 5.728, 9.674], [6.864, 4.472, 22.138], [9.452, 2.719, 23.237], [4.202, 9.721, 23.229], [9.691, 1.495, 14.576], [9.454, 9.718, 23.234], [8.305, 0.972, 23.662], [5.455, 6.22, 21.654], [2.734, 6.221, 21.849], [1.618, 4.472, 22.14], [4.325, 2.634, 18.663], [4.233, 5.283, 15.494], [2.509, 9.875, 18.967], [9.451, 6.217, 23.236], [5.496, 4.474, 23.613], [9.479, 7.654, 19.57], [1.117, 4.477, 19.989], [0.245, 7.974, 23.603], [5.792, 10.278, 17.43], [0.032, 10.2, 15.235], [1.618, 7.972, 22.133], [9.436, 3.354, 18.347], [8.304, 4.472, 23.664], [2.0, 6.703, 18.032], [0.245, 4.467, 23.61], [0.4, 9.906, 18.031], [2.873, 9.85, 16.977], [1.936, 9.471, 15.077], [2.669, 6.315, 16.265], [0.284, 2.326, 16.244], [6.867, 7.967, 22.134], [6.399, 2.46, 17.981], [2.731, 2.724, 21.853], [8.402, 0.847, 16.194], [4.425, 4.472, 19.296], [7.07, 6.184, 17.796], [0.207, 2.714, 21.654], [7.782, 2.662, 19.412], [7.986, 6.218, 21.843], [6.507, 7.921, 19.988], [5.452, 2.73, 21.653], [6.868, 0.972, 22.135], [2.731, 9.722, 21.841], [9.88, 9.715, 19.703], [5.494, 0.973, 23.602], [0.529, 2.579, 19.483], [5.823, 9.805, 19.488], [8.305, 7.964, 23.662], [3.391, 8.024, 15.359], [7.98, 2.723, 21.848], [3.055, 7.975, 23.66], [4.593, 6.67, 17.534], [4.202, 2.723, 23.239], [1.451, 8.308, 20.012], [1.616, 0.971, 22.135], [6.652, 4.832, 15.04], [3.054, 0.97, 23.66], [6.812, 0.978, 20.079], [0.204, 9.723, 21.649], [5.495, 7.972, 23.606], [5.698, 6.022, 19.333], [5.008, 3.521, 14.7], [3.054, 4.475, 23.67], [4.203, 6.222, 23.239], [0.624, 6.412, 19.379], [5.454, 9.717, 21.646], [9.358, 1.273, 19.733], [1.391, 0.782, 20.062], [7.021, 4.463, 20.009], [0.21, 6.217, 21.656], [2.891, 3.256, 14.27], [0.245, 0.967, 23.608], [7.978, 9.719, 21.852], [5.914, 6.192, 16.123], [4.087, 0.732, 19.427], [8.469, 7.396, 17.973], [8.252, 9.404, 18.362], [9.39, 9.926, 16.826], [8.981, 3.428, 15.003], [5.325, 3.483, 12.723], [4.183, 8.727, 18.956], [6.175, 7.955, 15.741], [6.624, 1.19, 16.542], [9.848, 5.938, 17.791], [8.246, 4.82, 13.777], [4.144, 2.819, 16.665], [4.675, 8.694, 16.809], [0.977, 7.531, 15.264], [2.205, 2.521, 18.287], [9.357, 5.964, 15.01], [3.298, 1.586, 12.323], [2.216, 2.704, 16.229], [9.954, 4.33, 16.576], [1.436, 4.649, 16.219], [2.585, 0.939, 14.913]]}, "structure_after_r2SCAN": {"cell_angstrom": [10.5, 10.5, 29.0], "elements": "Si O Si O O Si Si O Si O O O O Si O Si O O O O Si O Si O O Si Si Si O O O O Si O O Si O O O Si O O O Si O Si O O O O O O O Si Si O O O O O O O Si Si Si O Si O O Si O O Hf Hf Hf Hf Hf O O O Hf Hf O Hf Hf O O O O O O Hf O O O O O O Hf Hf O Hf O O O O O O Hf O O O Hf O Hf O Hf Hf O O O O O Hf O Hf O O O O O Hf Hf O Hf Hf O O O O O O O O Ga O Ga O Ga O O O O Ga O Sn O Sn O O O O Sn Sn O O", "tags": "1111001010010000000001011110000101010010101000101011001100011111111100112221222221112211211212121111121211121212221211212212121212211221211121221111111111111111111111", "positions_angstrom": [[7.281, 4.817, 9.146], [4.157, 9.931, 11.412], [9.903, 7.697, 14.844], [9.059, 8.392, 16.066], [0.617, 8.298, 5.822], [5.634, 7.336, 8.502], [4.435, 1.029, 11.351], [6.863, 6.361, 8.952], [9.006, 8.524, 11.846], [8.092, 10.269, 7.898], [0.619, 5.64, 5.958], [4.728, 7.748, 9.761], [3.835, 1.949, 5.332], [0.667, 4.243, 6.788], [4.625, 6.351, 7.676], [8.202, 0.136, 6.304], [4.425, 3.103, 7.573], [7.179, 9.641, 5.492], [0.771, 4.534, 8.386], [8.822, 2.155, 8.532], [4.677, 1.736, 8.411], [6.169, 4.093, 10.081], [8.435, 2.931, 7.165], [1.964, 9.678, 10.225], [6.027, 2.091, 14.848], [2.315, 2.085, 13.443], [2.735, 9.238, 11.664], [1.352, 7.004, 6.418], [7.817, 1.752, 6.181], [5.42, 7.312, 5.33], [9.778, 3.491, 6.465], [9.933, 9.181, 10.497], [3.579, 0.453, 5.974], [8.151, 0.734, 10.455], [2.006, 3.444, 6.355], [3.776, 6.726, 10.622], [9.753, 10.49, 5.823], [1.272, 7.04, 8.051], [4.675, 5.787, 11.507], [5.799, 8.831, 5.896], [2.838, 7.636, 11.555], [2.869, 7.014, 5.869], [1.983, 9.668, 12.984], [7.788, 0.97, 8.946], [6.238, 1.427, 8.735], [0.658, 9.84, 6.32], [8.739, 4.833, 9.829], [2.009, 0.063, 5.765], [0.365, 6.223, 10.374], [0.725, 9.852, 7.928], [7.74, 9.467, 12.116], [8.37, 1.382, 13.011], [3.978, 0.544, 7.552], [3.627, 3.347, 6.177], [9.433, 5.725, 10.991], [9.7, 8.246, 13.288], [5.976, 8.555, 7.489], [4.214, 4.76, 5.578], [7.401, 4.099, 7.688], [9.73, 4.964, 12.363], [8.636, 7.138, 11.164], [4.073, 1.698, 9.904], [5.795, 4.636, 11.594], [1.326, 5.835, 9.173], [7.509, 0.584, 11.941], [0.74, 2.102, 13.178], [0.608, 9.48, 9.493], [7.136, 5.325, 12.142], [4.566, 9.791, 5.414], [4.319, 6.324, 6.074], [5.981, 1.074, 11.805], [2.836, 5.767, 9.698], [6.94, 4.732, 21.918], [9.527, 2.979, 23.017], [4.277, 9.981, 23.01], [9.717, 1.704, 14.46], [9.529, 9.978, 23.014], [8.38, 1.232, 23.442], [5.53, 6.48, 21.434], [2.809, 6.481, 21.63], [1.693, 4.732, 21.921], [4.39, 2.872, 18.506], [4.25, 5.519, 15.291], [2.598, 10.104, 18.805], [9.526, 6.478, 23.016], [5.571, 4.734, 23.393], [9.556, 7.933, 19.383], [1.177, 4.73, 19.767], [0.32, 8.234, 23.383], [5.844, 10.508, 17.207], [0.012, 10.409, 15.073], [1.693, 8.232, 21.913], [9.484, 3.615, 18.173], [8.379, 4.732, 23.445], [2.071, 6.963, 17.857], [0.32, 4.727, 23.391], [0.452, 10.129, 17.817], [2.951, 10.097, 16.818], [1.926, 9.7, 15.013], [2.71, 6.552, 16.092], [0.329, 2.56, 16.107], [6.942, 8.227, 21.915], [6.442, 2.726, 17.784], [2.806, 2.984, 21.633], [8.437, 1.093, 16.068], [4.484, 4.717, 19.105], [7.11, 6.44, 17.594], [0.282, 2.974, 21.435], [7.834, 2.925, 19.216], [8.061, 6.478, 21.623], [6.606, 8.156, 19.77], [5.527, 2.99, 21.434], [6.943, 1.232, 21.915], [2.806, 9.982, 21.622], [9.956, 9.996, 19.518], [5.569, 1.233, 23.382], [0.585, 2.829, 19.294], [5.949, 10.048, 19.263], [8.38, 8.224, 23.442], [3.405, 8.27, 15.184], [8.056, 2.983, 21.628], [3.13, 8.235, 23.44], [4.63, 6.899, 17.338], [4.277, 2.983, 23.02], [1.526, 8.561, 19.809], [1.691, 1.231, 21.916], [6.658, 5.033, 14.909], [3.13, 1.23, 23.441], [6.876, 1.24, 19.862], [0.279, 9.983, 21.429], [5.57, 8.232, 23.386], [5.742, 6.274, 19.148], [5.008, 3.725, 14.582], [3.129, 4.735, 23.45], [4.278, 6.482, 23.019], [0.688, 6.662, 19.187], [5.529, 9.977, 21.427], [9.421, 1.53, 19.529], [1.444, 1.018, 19.842], [7.085, 4.733, 19.792], [0.286, 6.477, 21.436], [2.894, 3.465, 14.112], [0.32, 1.227, 23.389], [8.053, 9.979, 21.633], [5.935, 6.429, 15.947], [4.17, 0.969, 19.231], [8.502, 7.634, 17.847], [8.264, 9.682, 18.225], [9.394, 10.151, 16.682], [8.975, 3.611, 14.928], [5.265, 3.546, 12.603], [4.285, 8.965, 18.766], [6.177, 8.179, 15.504], [6.661, 1.443, 16.368], [9.902, 6.183, 17.627], [8.256, 4.979, 13.703], [4.185, 3.049, 16.489], [4.72, 8.921, 16.623], [0.983, 7.745, 15.181], [2.278, 2.773, 18.12], [9.376, 6.148, 14.906], [3.278, 1.677, 12.249], [2.25, 2.949, 16.083], [10.008, 4.57, 16.43], [1.476, 4.884, 16.045], [2.547, 1.168, 14.807]]}, "run_times": ["melt and quench of 2 cells with the learned potential PET-MAD, 64 runs (166 atoms): 2,485 to 5,979 s each on 4 vCPUs (AMD EPYC, Intel Xeon).", "r²SCAN relaxation, 128 runs (166 atoms): 150 to 1,558 s each on 16 vCPUs (AMD EPYC, Intel Xeon).", "HSE06 single point, 4 runs (166 atoms): 434 to 637 s each on 16 vCPUs (AMD EPYC)."]}